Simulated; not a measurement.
{"formula": "LaCuAl2", "space_group": "Cmcm", "property": "plasma frequency and Fermi velocity", "method": {"name": "r²SCAN", "program": "The DFT code and BoltzTraP2 26.3.1", "known_error": "In our tests on 28 metals, its plasma frequencies missed the measured ones by 13% in the median and were mostly too high, most of all in the magnets Fe and FeSn, at 1.7 and 2.6 times the measured."}, "notes": ["BoltzTraP2 interpolated the bands from 216 irreducible k-points. The sums over the Fermi surface are at 300 K, without spin–orbit coupling. The plasma frequency is Drude's, unscreened. All electrons are taken to have one mean free path λ, which isn't calculated. Correlations that make electrons heavier are left out."], "values": {"plasma_frequency_eV": 4.25, "rms_fermi_velocity_1e5_m_per_s": 4.85, "resistivity_times_mean_free_path_1e-16_ohm_m2": 13.7, "lowest_plasma_frequency_eV": 2.89, "highest_plasma_frequency_eV": 4.87, "resistivity_times_mean_free_path_along_best_axis_1e-16_ohm_m2": 10.4, "resistivity_times_mean_free_path_along_worst_axis_1e-16_ohm_m2": 32.1}, "structure": {"cell": {"a": 4.311, "b": 17.874, "c": 4.365}, "sites": [["La", "4c", 0, 0.1103, 0.25], ["Cu", "4c", 0, 0.3227, 0.25], ["Al", "4c", 0, 0.46, 0.25], ["Al", "4c", 0, 0.7503, 0.25]], "relaxed_in": "r²SCAN", "starting_structure": "a calculated one from the Alexandria database"}, "ground_state": {"method": "r²SCAN", "program": "dft", "energy_above_hull_meV_per_atom": 18, "magnetic_order": "none"}, "notes_on_the_results": {"notes": ["The plasma frequency is 4.87 eV along c, 4.70 along a and 2.89 along b, with a root mean square of 4.25. On their own k-mesh, these sums have 0.62 states per eV and atom at the Fermi level.", "The resistivity times λ is 10.4 × 10⁻¹⁶ Ω m² along c, 10.9 along a and 32.1 along b, with a harmonic mean of 13.7."]}, "run_times": {"this_property": ["r²SCAN single point with band energies (8 atoms, 270 k-points, bands at 112 k-points): 16 s on 4 vCPUs (AMD EPYC).", "r²SCAN single point with band energies, 2 runs (8 atoms, 270 k-points): 8 s (bands at 216 k-points) and 15 s (bands at 320 k-points) on 16 vCPUs (AMD EPYC).", "BoltzTraP2, band interpolation and Boltzmann transport, 2 runs (8 atoms, 6 bands): 4 s (112 irreducible k-points) and 5 s (216 irreducible k-points) on 4 vCPUs (AMD EPYC).", "Together these used 7.8 vCPU-minutes."]}}